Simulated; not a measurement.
{"formula": "La2Y", "space_group": "P-3m1", "property": "magnetic moments under pressure", "method": {"name": "r²SCAN, from cells of slightly less and more volume with the shape and atoms relaxed, at 0 K", "program": "dft", "known_error": "In our tests of r²SCAN on three strongly magnetic metals, the net moment's fall with pressure was within 12% of the measured one in two of them, but three times too small in YFe₂, and in 29 crystals whose d ln m/d ln V was 1 or more, another meta-GGA found no magnetic order in half, and typically differed by a factor of two in the rest."}, "notes": ["The remaining notes are on the crystal's structure and ground state.", "r²SCAN can give a metal moments that are too large, or that the real one lacks, and can choose the wrong order."], "structure": {"cell": {"a": 3.752, "c": 9.085}, "sites": [["La", "2d", "1/3", "2/3", 0.331], ["Y", "1a", 0, 0, 0]], "relaxed_in": "r²SCAN", "starting_structure": "a calculated one from the Alexandria database"}, "values": {"log_moment_slope_with_log_volume": 1.74, "hydrostatic_bulk_modulus_GPa": 26.2}, "ground_state": {"method": "r²SCAN", "program": "dft", "energy_above_hull_meV_per_atom": 19, "magnetic_order": "ferromagnetic"}, "notes_on_the_results": {"notes": ["With 2% less and more volume (steps of 0.02 in ln V), and the shape and atoms relaxed, in the same magnetic order, the pressure changes by +0.54 and −0.51 GPa, which is a bulk modulus of 26.2 GPa. Each 1% of volume changes a by 0.33% and c by 0.34%.", "The integral of the spin density's size, which is 0.72 μB per atom, changes by −3.56% when squeezed and by +3.38% when stretched, so d ln m/d ln V is 1.74. The net moment changes by −0.021 and +0.025 μB per formula unit."]}, "run_times": {"this_property": ["r²SCAN relaxation in a fixed cell, 5 runs (3 atoms, 1,944 k-points, spin-polarised): from 15 s (3 steps) to 22 s (1 step) on 16 vCPUs, summing to 88 s."]}}